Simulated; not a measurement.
{"formula": "AgZn2GaTe4", "space_group": "I-42m", "property": "dielectric response", "method": {"name": "r²SCAN perturbation theory for the field, and r²SCAN+rVV10 finite displacements for the vibrations, at 0 K", "program": "dft", "known_error": "In our tests against measurements, in r²SCAN, electronic permittivities over 5, in transition metals' compounds, were typically 16% too high (12 crystals), and static ones under 20 in those compounds were 13% off (10, mostly measured at room temperature)."}, "notes": ["In our tests on crystals that have gaps under 1.5 eV and no Pb or Bi, the electronic permittivity was up to 40% off.", "The indices and the reflectance, at normal incidence, hold well below the gap and above the vibrations, and the polarisability is by Clausius and Mossotti's relation.", "Tensors have x along a and y in the plane of a and b, and a Born tensor is that of the atom at its site's listed position, with a row for each direction of the field.", "The listed frequencies are harmonic, at Γ and transverse, with each degenerate set given once. Stability away from Γ wasn't calculated.", "The static permittivity is for a cell that keeps its shape, so it leaves out any part from a piezoelectric strain.", "The values leave out spin–orbit coupling.", "The remaining notes are on the crystal's structure and ground state.", "r²SCAN+rVV10 puts Cu's and Ag's filled d levels too high, so such a compound's gap is typically 0.6 to 1.1 eV too narrow, and can close.", "With spin–orbit coupling a gap in r²SCAN+rVV10 is usually too narrow, so it needn't be nearer the real one than the gap without."], "caution": "Some of these results are doubtful; see the notes after them.", "structure": {"cell": {"a": 6.201, "c": 12.104}, "sites": [["Ag", "2a", 0, 0, 0], ["Zn", "4d", 0, 0.5, 0.25], ["Ga", "2b", 0, 0, 0.5], ["Te", "8i", 0.2411, 0.2411, 0.3717]], "relaxed_in": "r²SCAN+rVV10", "starting_structure": "a guess, made by putting other elements into a structure that a learned potential had relaxed, and scaling its cell"}, "values": {"static_permittivity": 11.1, "electronic_permittivity": 8.77, "ionic_permittivity": 2.33, "refractive_index": 2.96, "principal_refractive_indices": [2.962, 2.962, 2.962], "birefringence": 0.0, "reflectance_below_the_gap": 0.245, "electronic_polarisability_Å3_per_formula_unit": 40.1, "static_permittivity_tensor": [[11.1, 0, 0], [0, 11.1, 0], [0, 0, 11.2]], "electronic_permittivity_tensor": [[8.77, 0, 0], [0, 8.77, 0], [0, 0, 8.77]], "born_charges_e": [{"site": "Ag", "mean": 0.98, "tensor": [[1.0, 0, 0], [0, 1.0, 0], [0, 0, 0.92]]}, {"site": "Zn", "mean": 2.07, "tensor": [[2.14, 0.18, 0], [-0.18, 2.14, 0], [0, 0, 1.94]]}, {"site": "Ga", "mean": 2.54, "tensor": [[2.4, 0, 0], [0, 2.4, 0], [0, 0, 2.83]]}, {"site": "Te", "mean": -1.91, "tensor": [[-1.92, 0.17, 0.34], [0.17, -1.92, 0.34], [0.22, 0.22, -1.91]]}], "infrared_active_frequencies_cm-1": [41, 60, 71, 130, 140, 172, 174, 177, 203, 210], "permittivity_that_each_adds": [0.02, 0.02, 0.02, 0.18, 0.12, 0.0, 0.45, 0.8, 0.52, 0.2], "other_optical_frequencies_cm-1": [65, 129, 132, 145, 176], "highest_polar_longitudinal_frequency_cm-1": 220}, "ground_state": {"method": "r²SCAN+rVV10", "program": "dft", "energy_above_hull_meV_per_atom": 5, "magnetic_order": "none"}, "notes_on_the_results": {"notes": ["The least direct gap is only 1.26 eV in r²SCAN+rVV10, whose gaps are usually too narrow, so the electronic permittivity and the figures that grow with it may be too large. In our tests r²SCAN's ε∞ was 7% above measurement in GaAs, but 29% in Cu₂O, whose band edge has d states.", "Of the 2.33 that the ions add to the mean permittivity, 0.80 comes from the vibration at 177 cm⁻¹ (kinetic energy 58% Zn and 42% Te), 0.52 from that at 203 cm⁻¹ (68% Ga and 31% Te) and 0.45 from that at 174 cm⁻¹ (80% Zn and 20% Te). The lowest vibration that adds 0.1 or more is at 130 cm⁻¹ (49% Ag, 32% Te and 17% Zn), and adds 0.18. The polar vibrations' mean frequency, weighted by what each adds and taken over inverse squares, is 175 cm⁻¹. That leaves out those under 130 cm⁻¹, which together add only 0.06.", "The lowest optical vibration's kinetic energy is 47% Te, 33% Ag and 20% Zn, and the highest one's 67% Ga and 31% Te."]}, "run_times": {"this_property": ["r²SCAN+rVV10 finite-difference Γ-point phonons with their ground state (8 atoms, 5×5×5 k-mesh): 62 s on 16 vCPUs (AMD EPYC).", "r²SCAN DFPT permittivity and Born charges with their ground state (8 atoms, 5×5×5 k-mesh, further k-points of its own for the field's response): 54 s on 16 vCPUs (AMD EPYC).", "Together these used 31 vCPU-minutes."]}}